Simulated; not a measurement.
{"formula": "Na2PdPtO4", "space_group": "P2/m", "property": "electric field gradients and quadrupole couplings", "method": {"name": "r²SCAN", "program": "dft", "known_error": "In our tests on 74 crystals, 83 quadrupole couplings of various elements lay typically 10% from the measured ones, and within 25% four times in five, though small ones can be far off."}, "notes": ["The gradients are for atoms at rest. Vzz is the tensor's principal value of largest size. A coupling is the size of eQVzz/h, for the isotope's tabulated quadrupole moment Q (Stone, IAEA, INDC(NDS)-0833, 2021). A site's number counts its element's sites in the structure's order.", "Spin–orbit coupling is left out, which can move the gradients at and beside Pt. In our tests it moved some heavy elements' by next to nothing, and Bi's in Bi₂Se₃ by over half.", "The remaining notes are on the crystal's structure and ground state.", "In our tests on compounds of Rh, Ir, Pd, Pt or Au with oxygen or a halogen, the gap in r²SCAN was typically 30 to 50% narrower than HSE06's, which may itself be too wide."], "caution": "Some of these results are doubtful; see the notes after them.", "values": {"sites": {"Na1": {"Vzz_1e21_V_per_m2": -2.22, "asymmetry": 0.37, "Vzz_axis": "towards a neighbouring O", "isotope": "23Na", "quadrupole_coupling_size_MHz": 5.59, "highest_NQR_line_MHz": 2.86}, "Na2": {"Vzz_1e21_V_per_m2": 2.13, "asymmetry": 0.01, "Vzz_axis": "at 86° to its shortest bond (to O)", "isotope": "23Na", "quadrupole_coupling_size_MHz": 5.36, "highest_NQR_line_MHz": 2.68}, "Pd": {"Vzz_1e21_V_per_m2": null}, "Pt": {"Vzz_1e21_V_per_m2": null}, "O1": {"Vzz_1e21_V_per_m2": -14.4, "asymmetry": 0.35, "isotope": "17O", "quadrupole_coupling_size_MHz": 8.93, "highest_NQR_line_MHz": 2.62}, "O2": {"Vzz_1e21_V_per_m2": -8.33, "asymmetry": 0.9, "isotope": "17O", "quadrupole_coupling_size_MHz": 5.15, "highest_NQR_line_MHz": 1.38}}}, "structure": {"cell": {"a": 5.859, "b": 3.043, "c": 5.995, "beta": 116.22}, "sites": [["Na", "1a", 0, 0, 0], ["Na", "1h", 0.5, 0.5, 0.5], ["Pd", "1c", 0, 0, 0.5], ["Pt", "1e", 0.5, 0.5, 0], ["O", "2m", 0.431, 0, 0.1861], ["O", "2n", 0.1237, 0.5, 0.754]], "relaxed_in": "r²SCAN", "starting_structure": "a calculated one from the Alexandria database"}, "ground_state": {"method": "r²SCAN", "program": "dft", "energy_above_hull_meV_per_atom": 32, "magnetic_order": "none"}, "notes_on_the_results": {"notes": ["In 10²¹ V/m², Vzz comes out as −13.3 (asymmetry 0.22) at Pd and +3.26 (asymmetry 0.52) at Pt. That isn't given as a value, since it's what is left of large parts that cancel, on which our codes have disagreed.", "Where the asymmetry is near 1, Vzz's sign and axis say little."]}, "run_times": {"this_property": ["r²SCAN single point with electric field gradients (8 atoms, 384 k-points): 16 s on 4 vCPUs (Intel Xeon)."]}}